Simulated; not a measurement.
{"formula": "C7H6N2S", "space_group": "P2_1/m", "property": "spin–orbit splittings at the band edges", "method": {"name": "r²SCAN with spin–orbit coupling", "program": "dft", "known_error": "In our tests on 11 semiconductors with no atom heavier than tellurium, r²SCAN's split-off energies were typically 5% under the measured ones (in Carrier and Wei, arXiv:cond-mat/0403409), while its gaps are usually too narrow, and its spin splittings have had only one test against measurement (Sakano et al., arXiv:1205.3005)."}, "notes": ["The bands, and so the gap, were made self-consistent with spin–orbit coupling, with no atom moved.", "The crystal has an inversion, which with time reversal keeps every level twofold, so no band's spins are split.", "Coordinates of k are in the reciprocal axes of the conventional cell.", "The remaining notes are on the crystal's structure and ground state.", "In a crystal of molecules, the gap in r²SCAN+rVV10 was typically 35 to 45% narrower than by G₀W₀ in our tests."], "structure": {"cell": {"a": 4.79, "b": 8.565, "c": 8.032, "beta": 92.68}, "sites": [["C", "2e", 0.1696, 0.25, 0.4717], ["C", "4f", 0.2123, 0.6685, 0.9328], ["C", "4f", 0.3713, 0.5829, 0.8243], ["C", "4f", 0.4661, 0.1681, 0.2811], ["H", "4f", 0.0871, 0.6086, 1.0216], ["H", "4f", 0.22, 0.0103, 0.4188], ["H", "4f", 0.3696, 0.0435, 0.8232], ["N", "4f", 0.2845, 0.1228, 0.4008], ["S", "2e", 0.9333, 0.25, 0.6209]], "relaxed_in": "r²SCAN+rVV10", "starting_structure": "a measured one from the Crystallography Open Database"}, "values": {"r²SCAN_gap_without_the_coupling_eV": 3.47, "r²SCAN_gap_with_the_coupling_eV": 3.47, "valence_top_at": "near k = (0.13, 0, −0.42)", "conduction_bottom_at": "near k = (0.42, 0, −0.25)", "valence_spin_splitting_meV": 0, "valence_spin_splitting_coefficient_α_eV_Å": 0, "conduction_spin_splitting_meV": 0, "conduction_spin_splitting_coefficient_α_eV_Å": 0}, "ground_state": {"method": "r²SCAN+rVV10", "program": "dft", "energy_above_hull_meV_per_atom": 147, "magnetic_order": "none"}, "notes_on_the_results": {"notes": ["Without the coupling, neither edge is a threefold level that lies clear of the other bands, so no split-off energy is given.", "The remaining notes are on the crystal's structure and ground state.", "Its volume ends 6% smaller than in the measured structure from which it began. The calculation leaves out thermal and zero-point expansion."]}, "run_times": {"this_property": ["r²SCAN single point (32 atoms, 36 k-points): 11 s on 4 vCPUs (Intel Xeon).", "r²SCAN single point (32 atoms, 120 k-points): 11 s on 16 vCPUs (AMD EPYC).", "r²SCAN single point with band energies, 3 runs (32 atoms, 36 k-points): from 7 s (bands at 33 k-points) to 10 s (bands at 74 k-points) on 16 vCPUs (AMD EPYC), summing to 24 s.", "r²SCAN+SOC single point with band energies (32 atoms, 36 k-points, with a search for the band edges over many further k-points): 13 s on 16 vCPUs (AMD EPYC).", "Together these used 14 vCPU-minutes."]}}